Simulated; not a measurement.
{"formula": "KLiPuO3", "space_group": "P2_1/m", "property": "electric field gradients and quadrupole couplings", "method": {"name": "r²SCAN+U (U = 1 eV on Pu)", "program": "dft", "known_error": "In our tests on 74 crystals, none a known magnet or with a U, 83 quadrupole couplings lay typically 10% from the measured ones, but small ones can be far off, and in four salts with nearly degenerate d orbitals Fe's Mössbauer splittings were mostly 1.6 to 3 times too large."}, "notes": ["The gradients are for atoms at rest. Vzz is the tensor's principal value of largest size. A coupling is the size of eQVzz/h, for the isotope's tabulated quadrupole moment Q (Stone, IAEA, INDC(NDS)-0833, 2021). A site's number counts its element's sites in the structure's order.", "Spin–orbit coupling is left out, which can move the gradients at and beside Pu. In our tests it moved some heavy elements' by next to nothing, and Bi's in Bi₂Se₃ by over half.", "The gradients are those of the magnetic state, whose order, uneven filling of the orbitals or slight distortion can give a site a gradient or an asymmetry that the structure's symmetry forbids. Where it makes a site's atoms differ, the largest is given. An NQR line leaves out the hyperfine field of that order, which would split it.", "The remaining notes are on the crystal's structure and ground state.", "r²SCAN+U can choose the wrong magnetic order, or give one to a crystal that really has none."], "caution": "The crystal's structure or ground state is in some doubt; see the notes after the results.", "values": {"sites": {"K": {"Vzz_1e21_V_per_m2": -1.99, "asymmetry": 0.06, "isotope": "39K", "quadrupole_coupling_size_MHz": 2.9, "highest_NQR_line_MHz": 1.45}, "Li": {"Vzz_1e21_V_per_m2": 0.107, "asymmetry": 0.6, "Vzz_axis": "at 73° to its shortest bond (to O)", "isotope": "7Li", "quadrupole_coupling_size_MHz": 0.104, "highest_NQR_line_MHz": 0.055}, "Pu": {"Vzz_1e21_V_per_m2": null}, "O1": {"Vzz_1e21_V_per_m2": 0.94, "asymmetry": 0.39, "isotope": "17O", "quadrupole_coupling_size_MHz": 0.583, "highest_NQR_line_MHz": 0.17}, "O2": {"Vzz_1e21_V_per_m2": -1.26, "asymmetry": 0.51, "isotope": "17O", "quadrupole_coupling_size_MHz": 0.78, "highest_NQR_line_MHz": 0.224}, "O3": {"Vzz_1e21_V_per_m2": 0.73, "asymmetry": 0.7, "isotope": "17O", "quadrupole_coupling_size_MHz": 0.449, "highest_NQR_line_MHz": 0.125}}}, "structure": {"cell": {"a": 7.442, "b": 3.539, "c": 7.55, "beta": 105.15}, "sites": [["K", "2e", 0.252, 0.25, 0.2979], ["Li", "2e", 0.9066, 0.25, 0.4286], ["Pu", "2e", 0.3367, 0.25, 0.8233], ["O", "2e", 0.0505, 0.25, 0.6743], ["O", "2e", 0.6397, 0.25, 0.3497], ["O", "2e", 0.6468, 0.25, 0.9703]], "relaxed_in": "r²SCAN+U (U = 1 eV on Pu)", "starting_structure": "a calculated one from the Alexandria database"}, "ground_state": {"method": "r²SCAN+U", "program": "dft", "energy_above_hull_meV_per_atom": 48, "magnetic_order": "ferromagnetic", "kind_of_order_is_decided_in_this_method": false}, "notes_on_the_results": {"notes": ["In 10²¹ V/m², Vzz comes out as +60.3 (asymmetry 0.22) at Pu. That isn't given as a value, since the f shell may be partly filled, and this calculation can't be relied on for which of its orbitals are filled.", "The remaining notes are on the crystal's structure and ground state.", "The ground state's moments on plutonium are the spins alone, without the orbital moments that spin–orbit coupling brings. The real moments on plutonium, and their order, may be quite different, or they may vanish.", "The magnetic order is undecided, since the lowest states are too close to rank with confidence.", "The gap depends on the order: in r²SCAN+U and on the same k-points, another state, with opposed spins and no net moment, has a gap that is 0.45 eV wider.", "The electrons with a U may settle in several states, and this is the lowest that a search found in this cell."]}, "run_times": {"this_property": ["r²SCAN+U single point with electric field gradients (12 atoms, 240 k-points, spin-polarised): 41 s on 16 vCPUs (Intel Xeon)."]}}